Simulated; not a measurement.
{"formula": "Ba2AuSn2", "space_group": "C2/m", "property": "Mössbauer parameters", "of": {"nucleus": "119Sn"}, "method": {"name": "r²SCAN", "program": "dft", "known_error": "In our tests its isomer shifts missed 27 measured ones by 0.12 mm/s on average, and its splittings were typically a quarter off, and too large for tin(II)."}, "notes": ["The parameters are for atoms at rest. Velocities are for the γ ray of 23.87 keV. The splitting has the sign of eQVzz, for the excited level's tabulated quadrupole moment Q of −132 mb (Stone, IAEA, INDC(NDS)-0833, 2021). A site's number counts its element's sites in the structure's order.", "The isomer shift is against CaSnO₃ or SnO₂, from the density at the nucleus by a straight line that is fitted to the measured shifts of 27 sites. How well it ranks similar crystals hasn't been tested.", "Spin–orbit coupling is left out, which can move the gradients at and beside Au and Sn. In our tests it moved some heavy elements' by next to nothing, and Bi's in Bi₂Se₃ by over half."], "caution": "The crystal's structure or ground state is in some doubt; see the notes after the results.", "values": {"sites": {"Sn1": {"isomer_shift_mm_per_s": 2.0, "quadrupole_splitting_mm_per_s": 0.46, "Vzz_1e21_V_per_m2": -5.37, "asymmetry": 0.38, "Vzz_axis": "at 83° to its shortest bond (to Au)"}, "Sn2": {"isomer_shift_mm_per_s": 2.03, "quadrupole_splitting_mm_per_s": -0.99, "Vzz_1e21_V_per_m2": 11.9, "asymmetry": 0.2, "Vzz_axis": "towards a neighbouring Sn"}}, "mean_isomer_shift_mm_per_s": 2.01}, "structure": {"cell": {"a": 12.777, "b": 4.859, "c": 13.28, "beta": 122.31}, "sites": [["Ba", "4i", 0.0613, 0, 0.3511], ["Ba", "4i", 0.2035, 0, 0.105], ["Au", "4i", 0.25, 0, 0.6898], ["Sn", "4i", 0.3705, 0, 0.4163], ["Sn", "4i", 0.5003, 0, 0.1123]], "relaxed_in": "r²SCAN", "starting_structure": "a guess, made by putting other elements into a known structure and scaling its cell"}, "ground_state": {"method": "r²SCAN", "program": "dft", "energy_above_hull_meV_per_atom": 36, "magnetic_order": "none"}, "notes_on_the_results": {"notes": ["By Löwdin's projections, Sn1's valence shell holds 1.43 s and 3.02 p electrons, of which the p orbital along the axis of Vzz holds 1.09 electrons, and the two across it 0.97 each on average; Sn2's valence shell holds 1.42 s and 3.02 p electrons, of which the p orbital along the axis of Vzz holds 0.86 electrons, and the two across it 1.08 each on average. These counts move charge from anions to cations, so they compare only between sites with like neighbours, and to about 0.03 electron. In our tests such counts followed large changes of a gradient, but not always those of about 10%. In a few test crystals an s electron was worth about +3.6 mm/s of shift, and a p electron −0.4.", "The remaining notes are on the crystal's structure and ground state.", "The crystal's relaxation moved far from the starting structure."]}, "run_times": {"this_property": ["r²SCAN single point with electric field gradients, 2 runs (10 atoms): 34 s (540 k-points) and 82 s (1,200 k-points) on 16 vCPUs (Intel Xeon).", "r²SCAN single point (10 atoms, 288 k-points): 11 s on 16 vCPUs (AMD EPYC).", "Together these used 34 vCPU-minutes."]}}